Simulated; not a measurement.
{"formula": "CaCe2Se2F4", "space_group": "I4/mmm", "property": "Bader charges", "method": {"name": "r²SCAN, with Bader's analysis of the density", "program": "our DFT code", "known_error": "In our tests on over 100 crystals, our DFT code's and VASP's mean charges of an element differed by 0.01 e in the median, and by about 0.3 e at most, in perchlorates, where our DFT code's match a calculation with all the electrons."}, "notes": ["A Bader charge is not an oxidation state: in a salt it's usually smaller, and in an alloy it also counts how the atoms share the space.", "Our own script averages the atoms' charges, and gives any maximum of the density on a bond between two like atoms of a non-metal or metalloid to those atoms.", "The remaining notes are on the crystal's structure and ground state.", "r²SCAN leaves the 4f electron of trivalent Ce at the Fermi level, which can make an insulator a metal. A partly filled 4f shell has several states in r²SCAN, and a calculation can end in one that is up to 0.1 eV per atom above the lowest.", "Beside the open 4f shell of trivalent Ce, Eu or Yb, the gap in r²SCAN usually opens at the 4f levels, and was 4 to 8 times too narrow in our tests on five oxides.", "r²SCAN can choose the wrong magnetic order, or give one to a crystal that really has none."], "caution": "The crystal's structure or ground state is in some doubt; see the notes after the results.", "values": {"mean_charges_e": {"Ca": 1.71, "Ce": 2.0, "Se": -1.17, "F": -0.84}, "mean_basin_volumes_Å3": {"Ca": 11.7, "Ce": 18.6, "Se": 28.6, "F": 13.8}}, "structure": {"cell": {"a": 4.018, "c": 19.959}, "sites": [["Ca", "2a", 0, 0, 0], ["Ce", "4e", 0, 0, 0.3536], ["Se", "4e", 0, 0, 0.196], ["F", "8g", 0, 0.5, 0.0656]], "relaxed_in": "r²SCAN", "starting_structure": "a calculated one, made by putting other elements into a structure from the Materials Project or the Crystallography Open Database and relaxing it with the learned potential PET-OMat"}, "ground_state": {"method": "r²SCAN", "program": "our DFT code", "energy_above_hull_meV_per_atom": 9, "magnetic_order": "antiferromagnetic", "kind_of_order_is_decided_in_this_method": false}, "notes_on_the_results": {"notes": ["The remaining notes are on the crystal's structure and ground state.", "The magnetic order is undecided, since the lowest states are too close to rank with confidence.", "The gap depends on the order: in r²SCAN and on the same k-points, another state, with a net moment of 2.0 μB per formula unit, has a gap that is 0.09 eV narrower."]}, "run_times": {"this_property": ["Our DFT code, r²SCAN single point with Bader charges (9 atoms, 243 k-points, spin-polarised): 6.0 min on 4 vCPUs (Intel Xeon)."]}}